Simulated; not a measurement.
{"material": "amorphous Si₅₅Y₂₅Al₂₀ oxide", "family": "silicate glasses and oxynitrides", "design": {"base": "Si", "second": "Al", "second_percent": 20, "third": "Y", "third_percent": 25, "fourth": null, "fourth_percent": 0, "nitrogen": 0}, "nominal_atomic_percent": {"Al": 7.21, "O": 63.96, "Si": 19.82, "Y": 9.01}, "method": "One cell of this glass, which learned potentials quenched from the melt and DFT then relaxed. One cell's values scatter about the glass's. Springs kept the hot anions from pairing. So fast a quench leaves more disorder than a real glass has, and the composition may really crystallise or unmix. VASP then calculated the cells in r²SCAN+rVV10 at one k-point, without spin. A cell counts as relaxed if no force is over 0.15 eV/Å. A learned potential proposes how the ions follow a strain or a field, and directions in which it slides are pinned. That can leave one cell's modulus a fifth too high. The moduli are Voigt's averages, an upper bound. Neighbours are counted within 1.32 times the cation's usual distance to its three nearest anions, and their means are over the cations. The mean bond length averages each kind of bond's median. The formation energy is from the elements' crystals and molecules, whose runs had their own cutoff and k-meshes, with no correction. The electrons' responses are plain r²SCAN's. The spectrum is of independent electrons on a finer mesh, with the empty bands raised by HSE06's shift. Tauc's line is fitted where α is 30,000 to 200,000 per cm, and no gap is given where it ends well below the cells' lowest transitions. The index is at 633 nm, from ε∞ in a finite field, with that spectrum's dispersion.", "check_against_measurements": {"summary": "Against measurements on dense films and bulk glasses of oxides and oxynitrides, this method's mean error, and its root-mean-square error in a change, were: density 1% low and 5% (45 cases); Young's modulus 18% low and 21% (29 cases); index 1% high and 3% (34 cases); dielectric constant κ 3% low and 37% (76 cases); Tauc gap 13% low and 23% (31 cases, and 1 with no value). Over amorphous materials of all sorts, they were 1% high and 2% for 50 bond lengths, and 1% high and 13% for 53 coordination numbers. No formation energy or thermal conductivity was compared.", "properties": {"density": {"bar": "met", "least_change_taken_as_resolved": "12%"}, "Young's modulus": {"bar": "missed, with an error in a change of 21% (23% among films), against a bar of 11% and 64% for predicting no change", "least_change_taken_as_resolved": "26%"}, "refractive index": {"bar": "missed, with an error in a change of 4.1% among films, against a bar of 3.5% and 19% for predicting no change", "least_change_taken_as_resolved": "7%"}, "dielectric constant κ": {"bar": "missed, with an error in a change of 37% (45% among films), against a bar of 15% and 90% for predicting no change", "least_change_taken_as_resolved": "45%"}, "Tauc gap": {"bar": "missed, with an error in a change of 23%, against a bar of 9% and 39% for predicting no change", "least_change_taken_as_resolved": "26%"}, "mean bond length": {"bar": "missed, with an error in a change of 2.7% among films, against a bar of 2% and 22% for predicting no change", "least_change_taken_as_resolved": "4%"}, "mean coordination number": {"bar": "missed, with an error in a change of 13% (15% among films), against a bar of 10% and 69% for predicting no change", "least_change_taken_as_resolved": "17%"}}}, "atoms_in_the_cell": {"Al": 7, "O": 62, "Si": 19, "Y": 9}, "density_g_per_cm3": 3.394, "youngs_modulus_gpa": 80.438, "mean_coordination": 4.743, "mean_bond_length_angstrom": 1.904, "formation_energy_ev_per_atom": -3.234, "static_dielectric_constant": 10.364, "refractive_index": 1.678, "tauc_gap_ev": 6.323, "bulk_modulus_gpa": 65.352, "shear_modulus_gpa": 31.061, "electronic_dielectric_constant": 2.77, "hse06_gap_between_levels_at_gamma_ev": 5.805, "failures": [], "structure_from_the_learned_potential": {"cubic_cell_side_angstrom": 10.763, "positions_angstrom": {"Al": [[4.108, 9.436, 0.875], [1.307, 0.386, 0.5], [1.782, 8.542, 2.19], [9.912, 7.263, 4.258], [10.552, 6.479, 9.196], [8.33, 2.02, 10.127], [0.029, 3.018, 5.103]], "O": [[5.599, 3.956, 6.859], [1.698, 2.493, 5.18], [0.145, 8.215, 5.313], [4.39, 0.806, 9.047], [6.454, 4.528, 1.19], [2.689, 7.248, 1.413], [2.045, 9.411, 3.664], [7.655, 1.338, 0.881], [5.404, 8.546, 0.129], [6.041, 0.075, 7.134], [7.609, 3.391, 9.278], [3.168, 8.912, 9.294], [7.026, 9.81, 2.353], [4.997, 8.33, 7.045], [5.98, 5.156, 4.456], [4.513, 2.892, 1.965], [10.115, 1.859, 7.952], [0.146, 8.133, 1.868], [3.708, 1.697, 6.766], [1.757, 6.497, 6.756], [1.036, 1.277, 2.005], [7.819, 1.942, 6.469], [8.835, 6.354, 5.259], [5.011, 2.862, 10.258], [10.261, 10.388, 0.682], [0.049, 3.397, 3.339], [8.13, 5.024, 7.355], [6.035, 2.57, 4.653], [2.495, 1.847, 10.684], [0.433, 8.181, 9.998], [3.676, 5.915, 8.48], [1.218, 10.736, 9.489], [10.229, 7.217, 7.701], [1.694, 4.721, 1.895], [9.986, 2.37, 10.678], [10.0, 1.468, 5.341], [0.322, 6.092, 3.646], [4.501, 7.258, 4.682], [3.866, 5.006, 0.423], [10.427, 4.295, 6.22], [4.428, 9.352, 2.624], [9.211, 5.517, 9.774], [6.757, 5.934, 9.565], [7.56, 0.716, 9.117], [9.653, 5.046, 1.656], [8.77, 10.415, 7.072], [1.09, 5.257, 9.068], [1.378, 9.015, 7.519], [8.369, 3.858, 4.868], [2.335, 9.762, 0.968], [6.33, 7.127, 2.724], [4.013, 5.559, 2.861], [7.092, 8.974, 8.76], [2.316, 3.843, 7.409], [4.156, 9.776, 5.208], [7.983, 1.524, 3.596], [4.746, 0.414, 0.731], [6.611, 8.787, 4.803], [3.725, 0.9, 3.531], [3.748, 3.79, 5.037], [8.73, 8.201, 0.311], [8.682, 7.97, 3.204]], "Si": [[8.966, 4.969, 5.975], [7.355, 10.29, 7.902], [7.886, 4.977, 8.932], [4.076, 1.496, 10.444], [0.146, 4.91, 2.618], [3.005, 5.712, 1.604], [2.905, 2.924, 6.165], [5.162, 8.487, 5.473], [0.643, 7.727, 6.725], [3.489, 10.076, 3.72], [9.297, 1.168, 6.763], [2.293, 5.467, 7.896], [7.671, 2.415, 4.891], [7.185, 8.503, 3.292], [1.575, 9.2, 9.148], [5.217, 6.294, 3.618], [5.354, 3.943, 5.303], [10.21, 8.767, 0.594], [5.047, 3.916, 0.805]], "Y": [[9.641, 1.566, 2.039], [3.829, 10.29, 7.421], [5.159, 7.374, 9.019], [5.889, 2.196, 8.001], [7.914, 6.106, 1.011], [5.927, 1.14, 2.611], [0.735, 2.838, 9.196], [7.172, 9.849, 0.086], [2.464, 2.572, 2.945]]}}, "structure_relaxed_by_dft": {"cubic_cell_side_angstrom": 10.715, "positions_angstrom": {"Al": [[3.954, 9.252, 0.663], [1.203, 0.407, 0.516], [1.793, 8.49, 2.188], [9.967, 7.358, 4.26], [10.555, 6.433, 9.199], [8.272, 1.98, 10.079], [0.019, 3.021, 5.075]], "O": [[5.547, 3.975, 6.823], [1.677, 2.466, 5.143], [0.253, 8.237, 5.374], [4.204, 0.863, 8.934], [6.441, 4.45, 1.189], [2.604, 7.207, 1.255], [1.922, 9.43, 3.65], [7.577, 1.343, 0.883], [5.414, 8.387, 0.15], [5.987, 0.052, 7.121], [7.593, 3.34, 9.182], [3.221, 8.921, 9.509], [6.853, 9.81, 2.4], [4.88, 8.319, 7.036], [5.985, 5.114, 4.379], [4.46, 2.89, 1.955], [10.08, 1.856, 7.906], [0.143, 8.059, 1.909], [3.752, 1.675, 6.602], [1.809, 6.414, 6.715], [0.96, 1.27, 2.034], [7.771, 1.944, 6.454], [8.847, 6.375, 5.163], [4.998, 2.788, 10.218], [10.138, 10.327, 0.698], [0.046, 3.437, 3.328], [8.087, 5.058, 7.276], [5.985, 2.563, 4.643], [2.444, 1.849, 10.706], [0.42, 8.128, 10.014], [3.72, 5.873, 8.453], [1.168, 10.706, 9.449], [10.256, 7.182, 7.707], [1.726, 4.706, 1.896], [9.929, 2.322, 10.643], [9.942, 1.469, 5.296], [0.395, 6.129, 3.66], [4.528, 7.193, 4.682], [3.857, 4.958, 0.354], [10.395, 4.308, 6.189], [4.156, 9.09, 2.479], [9.225, 5.419, 9.7], [6.778, 5.865, 9.534], [7.503, 0.681, 9.093], [9.662, 5.12, 1.642], [8.724, 10.36, 7.033], [1.148, 5.223, 9.056], [1.559, 8.886, 7.618], [8.342, 3.856, 4.829], [2.187, 9.72, 0.933], [6.467, 7.128, 2.776], [4.078, 5.651, 2.737], [7.069, 8.891, 8.726], [2.346, 3.79, 7.383], [4.104, 9.712, 5.116], [7.919, 1.513, 3.593], [4.697, 0.307, 0.648], [6.582, 8.783, 4.868], [3.733, 0.833, 3.394], [3.705, 3.824, 4.97], [8.653, 8.13, 0.378], [8.766, 8.287, 3.367]], "Si": [[8.946, 4.997, 5.906], [7.315, 10.218, 7.872], [7.891, 4.919, 8.852], [4.009, 1.449, 10.396], [0.186, 4.951, 2.625], [3.012, 5.703, 1.524], [2.9, 2.911, 6.095], [5.115, 8.457, 5.469], [0.741, 7.675, 6.756], [3.422, 9.975, 3.621], [9.251, 1.16, 6.725], [2.34, 5.409, 7.877], [7.622, 2.422, 4.881], [7.21, 8.563, 3.369], [1.606, 9.16, 9.257], [5.271, 6.303, 3.572], [5.313, 3.953, 5.26], [10.134, 8.703, 0.658], [5.021, 3.874, 0.779]], "Y": [[9.553, 1.569, 2.075], [3.736, 10.257, 7.339], [5.227, 7.308, 8.964], [5.815, 2.178, 7.941], [7.857, 6.043, 0.958], [5.891, 1.186, 2.566], [0.722, 2.831, 9.184], [7.085, 9.777, 0.13], [2.431, 2.535, 2.906]]}}, "run_times": ["melt and quench on the learned potential PET-MAD-S 1.6 (with VASP's single points, to correct its pressure), 6 runs (97 to 100 atoms): 6,704 to 7,029 s each on 4 vCPUs (AMD EPYC).", "r²SCAN+rVV10 relaxation in VASP, 6 runs (97 to 100 atoms): 423 to 1,249 s each on 16 vCPUs (AMD EPYC, Intel Xeon).", "r²SCAN response to a field in VASP, 4 runs (97 to 100 atoms): 730 to 1,519 s each on 16 vCPUs (AMD EPYC, Intel Xeon).", "r²SCAN+rVV10 force constants in VASP, 4 runs (97 to 100 atoms): 432 to 1,455 s each on 16 vCPUs (AMD EPYC, Intel Xeon).", "r²SCAN+rVV10 elastic constants in VASP, 6 runs (97 to 100 atoms): 582 to 1,254 s each on 16 vCPUs (AMD EPYC, Intel Xeon).", "HSE06 levels in VASP, 4 runs (97 to 100 atoms): 132 to 312 s each on 16 vCPUs (AMD EPYC, Intel Xeon).", "r²SCAN optical spectrum in VASP, 4 runs (97 to 100 atoms): 615 to 938 s each on 16 vCPUs (AMD EPYC).", "r²SCAN response to a field in VASP (again, by damped steps, as the Born charges had missed their sum rule) (100 atoms): 2,993 s on 16 vCPUs (AMD EPYC)."]}